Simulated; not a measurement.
{"formula": "RbMgZnF6", "space_group": "Imma", "property": "orbital make-up of the electronic states", "method": {"name": "r²SCAN, with Löwdin's projections of the states", "program": "our DFT code", "known_error": "In our tests on 61 crystals, our DFT code and VASP agreed within 0.05 eV on a centre and 1 point on a share nine times in ten, but another choice of orbitals often changes a share by 10 to 60% of itself, and typically moves a centre by 0.1 eV, or by 0.3 for an early metal's d and 0.7 for a metal's p."}, "notes": ["Our DFT code projects the states on free atoms' orbitals, made orthogonal by Löwdin's method, and our own script averages over energy, so counts and shares are approximate.", "A shell's centre is the mean energy of the middle 80% of its filled states, over all its element's atoms, and its marks are the means around their 10% and 90% points. Its count includes its share of the bonds, so a formally empty shell has one too.", "What a shell has below the lowest energy that is counted, as in the 2s bands of N, O and F, is left out, so its count can be short.", "In our tests against measurement (in arXiv:1505.05245 and arXiv:2007.11150), r²SCAN put the d states of Zn and Cd 1.6 to 3.2 eV too high.", "Energies are from the Fermi level, and states are counted down to −12 eV, or −17 for Rb 4p and Zn 3d. A shell may have gaps between its marks, so its centre is a mean and needn't be a level. Weight in a distant band can pull a mark far out, and the centre too.", "Densities of states are of both spins, and are converged to about 5%, except beside narrow peaks and in dips. Those at the Fermi level are averaged over about 0.1 eV, so beside a steep edge they take in its tail.", "The empty d shell of Rb isn't projected on, though those of Ca, Sr and Ba are. So the other atoms' figures take in part of that weight, and can read up to about a fifth higher than they would beside one of those three.", "The rest of the states lies in shells that aren't named, such as most elements' outer s, or in no orbital, as between the atoms. Most metals' empty p shells aren't projected on, so their neighbours' counts and shares take in part of that weight.", "These states are calculated without spin–orbit coupling, which would split Rb 4p.", "The remaining notes are on the crystal's structure and ground state.", "Without a U, r²SCAN can turn an insulating oxide or halide with moments into a metal.", "r²SCAN can give a metal moments that are too large, or that the real one lacks, and can choose the wrong order."], "structure": {"cell": {"a": 7.109, "b": 7.366, "c": 10.1}, "sites": [["Rb", "4e", 0, 0.25, 0.6181], ["Mg", "4c", 0.25, 0.25, 0.25], ["Zn", "4a", 0, 0, 0], ["F", "4e", 0, 0.25, 0.3252], ["F", "4e", 0, 0.25, 0.9339], ["F", "16j", 0.1935, 0.0485, 0.1254]], "relaxed_in": "r²SCAN", "starting_structure": "a calculated one from the Alexandria database"}, "values": {"filled_shells": {"Rb 4p": {"electrons_per_atom": 6.0, "centre_eV": -7.61, "lower_mark_eV": -7.7, "upper_mark_eV": -7.5}, "Zn 3d": {"electrons_per_atom": 9.7, "centre_eV": -4.64, "lower_mark_eV": -5.8, "upper_mark_eV": -1.7}, "F 2p": {"electrons_per_atom": 5.7, "centre_eV": -2.0, "lower_mark_eV": -4.4, "upper_mark_eV": -0.8}}, "states_at_the_fermi_level_per_eV_per_atom": 0.34, "mean_states_per_eV_per_atom_in_ranges_from_the_fermi_level": {"−1.5 to 0 eV": 1.0, "−0.3 to 0 eV": 0.19, "0 to 0.3 eV": 0.35, "0 to 1.5 eV": 0.074}, "shares_at_the_fermi_level_percent": {"F 2p": 73, "Zn 3d": 26, "the rest": 1}, "states_at_the_fermi_level_per_eV_per_atom_of_its_element": {"Zn 3d": 0.78, "F 2p": 0.37}}, "ground_state": {"method": "r²SCAN", "program": "our DFT code", "energy_above_hull_meV_per_atom": 29, "magnetic_order": "ferromagnetic"}, "notes_on_the_results": {"notes": ["Within 1.5 eV of the Fermi level the density of states, per eV and atom and averaged over about 0.1 eV, is highest (1.77) at −1.45 eV. It stays above half of that from −2.33 to −0.58 eV, which reaches beyond those 1.5 eV. Within 1.5 eV of the Fermi level it is lowest (0.000) at the upper end of that range."]}, "run_times": {"this_property": ["Our DFT code, r²SCAN single point with density of states (18 atoms, 6×6×6 k-mesh, 12×12×12 k-mesh for the density of states, spin-polarised): 2.1 min on 16 vCPUs (Intel Xeon)."]}}